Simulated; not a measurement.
{"material": "amorphous SiO₂/largely crystalline HfO₂ with an oxide layer of 75% Ba and 25% Ca", "family": "dipole layers between amorphous silica and largely crystalline hafnia", "design": {"dopant": "Ca", "codopant": "Ba", "share": 75}, "added_cations_1e14_per_cm2": {"Ba": 5.44, "Ca": 1.81}, "method": "Learned potentials made this structure. NEP89 quenched the two films, and PET-MAD relaxed them, and then, with every mass set to 25 u, melted the middle of the stack at 5000 K, held it at 3200 K for 4.5 ps, cooled it to 1400 K in 9 ps and then to 100 K, and relaxed it. r²SCAN at 500 eV (PAW, Γ point, dipole correction) then relaxed it for up to 12 steps, towards 0.12 eV/Å. Atoms tagged 0 stayed where the potentials put them, and those tagged 2 moved as one body. The undoped stacks' and crystalline oxides' values were calculated beforehand in the DFT code, with the same PAW files. A threshold shift is the vacuum step of a blank, which is the same stack with a layer of HfO₂, less this stack's.", "check_against_measurements": "This method missed its check: for six elements, differences between mean shifts were 0.32 V off, where 0.25 was allowed and predicting no change gives 0.44. That supports a large change's direction, and not its size. The other quantities are unchecked. No measured shift was compared for Ba. No measured shift was compared for Ca.", "limits": "There is no silicon channel, gate metal or fixed charge, and the layer was put at the interface by hand. The potentials have no explicit long-range electrostatics. PET-MAD's energies favour large dipoles more than r²SCAN's do, so it probably exaggerates differences between layers. The slab's free faces can set its gap. The melt's height is fixed by an assumed volume for each oxide, which the added thickness mostly repeats.", "note": "This is one small glass. Its step scatters from glass to glass by 0.6 to 1.2 V, depending on the layer, so only the mean of many is a prediction. A state's shares are as the DFT code divides it among the atoms, and another division would give other shares.", "zero_of_the_shifts": "The blank only adds HfO₂ to HfO₂, which should shift nothing, yet its vacuum step lies 0.26 ± 0.05 V from that of the stack with no layer, for an unknown cause. So the zero of these shifts is unsure by about that much, and those from the blank were mostly more negative than the measured ones.", "threshold_shift_of_all_cells_V": {"mean": -1.33, "standard_error": 0.085, "cells": 128, "mean_from_the_stack_with_no_layer": -1.065}, "r2SCAN": {"vacuum_step_hafnia_less_silica_eV": -1.874, "slab_gap_eV": 3.344, "highest_filled_state_shares": {"Si": 0.04, "O": 0.94, "Hf": 0.0, "Ba": 0.01, "Ca": 0.0}, "lowest_empty_state_shares": {"Si": 0.0, "O": 0.47, "Hf": 0.52, "Ba": 0.0, "Ca": 0.0}, "threshold_shift_V": 0.258, "largest_force_left_eV_per_angstrom": 0.087, "dopants": {"Ba": {"effective_coordination_number": 5.94, "oxygen_bond_angstrom": 2.747, "share_of_its_oxygens_on_Si": 0.35, "share_of_its_oxygens_on_Hf": 0.68}, "Ca": {"effective_coordination_number": 5.0, "oxygen_bond_angstrom": 2.352, "share_of_its_oxygens_on_Si": 0.56, "share_of_its_oxygens_on_Hf": 0.56}}, "Si_O_Si_bridges": 44, "oxygens_on_one_Si": 8, "O_O_bonds": 0}, "structure_from_the_learned_potentials": {"cell_angstrom": [10.5, 10.5, 29.0], "elements": "Si O Si O O O O O O Si O O O O Si Si O Si O Si O O O O Si O Si Si O O Si O O Si Si Si O O O Si O Si O O O Si Si Si Si O O O O O O O O O O O Si Si O O Si O O Si O O O O Hf O O O O O O O O O O O Hf Hf Hf O Hf O O O O O Hf Hf O O Hf O Hf O O O Hf O O O O Hf Hf O O Hf O O O O Hf Hf O O Hf Hf O O Hf O O Hf O O O Hf Hf O O O Hf O Hf O Hf O Ba O Ba O O Ca Ba Ca O O Ba O Ba Ba O O", "tags": "1110101011001010111000011000011000001001101011011110011011100010000111001111212221121112122211122121222212112221222121112112111221111221122122221111111111111111", "positions_angstrom": [[3.213, 0.458, 13.255], [0.074, 0.984, 10.331], [2.858, 8.543, 11.556], [9.895, 1.526, 6.042], [5.652, 0.85, 10.793], [2.95, 8.216, 5.319], [5.633, 8.153, 9.94], [3.954, 6.67, 8.744], [7.64, 4.455, 13.052], [9.738, 1.493, 11.686], [7.539, 0.433, 5.273], [5.524, 9.154, 5.244], [2.395, 9.892, 12.344], [8.316, 4.594, 7.685], [7.139, 0.279, 11.168], [4.426, 3.384, 8.567], [2.333, 0.978, 14.517], [7.2, 4.766, 8.844], [1.533, 3.06, 10.316], [0.412, 2.685, 6.584], [1.203, 8.597, 7.231], [1.874, 0.763, 8.209], [1.94, 2.366, 6.168], [7.251, 6.324, 9.286], [6.594, 7.004, 10.636], [10.326, 4.081, 6.019], [7.068, 9.426, 5.714], [8.041, 10.284, 8.314], [0.317, 2.795, 8.213], [3.6, 1.694, 12.273], [0.783, 4.0, 11.467], [9.375, 7.399, 7.265], [2.1, 6.208, 6.814], [9.219, 7.242, 5.647], [4.06, 9.236, 5.974], [2.875, 1.327, 7.019], [10.074, 3.053, 12.005], [3.12, 4.274, 8.239], [8.546, 5.795, 5.322], [6.811, 4.339, 11.714], [7.129, 10.113, 12.608], [1.636, 7.568, 6.041], [7.478, 7.554, 11.833], [5.764, 4.244, 8.214], [7.449, 3.948, 10.248], [4.81, 2.114, 11.312], [8.265, 1.59, 6.15], [4.307, 8.218, 9.011], [0.653, 6.77, 10.421], [4.307, 3.009, 10.109], [7.697, 10.007, 9.849], [0.289, 7.352, 5.114], [3.415, 0.221, 5.975], [10.497, 5.447, 11.106], [3.159, 8.878, 9.976], [9.588, 9.929, 7.978], [5.839, 5.643, 11.334], [4.522, 10.416, 14.062], [8.147, 1.556, 11.312], [7.849, 1.303, 7.729], [10.303, 8.498, 8.028], [2.657, 5.803, 8.288], [1.552, 6.009, 9.366], [7.112, 9.356, 7.346], [8.732, 4.411, 6.141], [4.313, 8.902, 7.525], [8.168, 8.371, 5.113], [1.02, 1.841, 9.3], [4.056, 7.861, 12.331], [10.358, 7.925, 9.587], [4.19, 2.051, 7.665], [7.878, 3.098, 5.648], [3.579, 0.281, 16.054], [0.604, 0.627, 20.188], [0.702, 5.667, 20.15], [0.37, 8.398, 19.78], [0.769, 4.262, 23.886], [1.352, 3.087, 19.309], [4.271, 4.262, 23.886], [0.77, 9.511, 23.887], [9.522, 1.853, 21.877], [4.336, 1.098, 20.267], [1.162, 4.543, 16.97], [7.771, 9.51, 23.886], [0.721, 6.386, 16.102], [2.38, 4.601, 18.469], [5.896, 6.525, 19.679], [4.272, 9.511, 23.886], [2.494, 8.017, 19.763], [6.022, 9.828, 22.067], [6.019, 1.855, 21.877], [9.522, 9.828, 22.066], [2.783, 9.775, 19.119], [9.262, 10.339, 17.658], [4.235, 6.9, 16.454], [2.52, 8.36, 23.457], [4.268, 7.07, 23.824], [9.666, 6.643, 17.638], [9.522, 3.111, 23.459], [10.014, 5.6, 14.856], [4.271, 5.696, 22.356], [7.773, 4.261, 23.887], [7.773, 7.069, 23.827], [4.272, 1.821, 23.833], [9.601, 6.808, 19.65], [2.521, 4.58, 22.068], [5.882, 6.712, 17.785], [4.024, 4.78, 16.985], [9.522, 4.575, 22.064], [6.021, 3.11, 23.46], [9.522, 8.36, 23.458], [7.907, 0.498, 20.258], [0.771, 7.069, 23.83], [4.272, 0.449, 22.361], [2.515, 7.106, 21.873], [4.506, 5.122, 20.19], [0.772, 1.82, 23.832], [2.561, 6.726, 18.234], [5.423, 3.364, 17.154], [8.979, 8.493, 16.863], [2.523, 1.858, 21.878], [6.481, 3.158, 18.917], [9.49, 10.004, 19.586], [2.521, 3.112, 23.461], [0.103, 8.338, 15.803], [3.802, 2.999, 18.777], [2.4, 1.308, 19.295], [6.022, 4.578, 22.068], [6.022, 7.104, 21.875], [5.132, 3.038, 20.275], [8.233, 8.355, 19.111], [5.407, 6.618, 14.915], [7.819, 5.767, 20.211], [7.772, 0.446, 22.359], [0.771, 5.698, 22.357], [5.12, 1.484, 16.491], [2.351, 1.153, 17.316], [7.771, 1.819, 23.829], [0.773, 0.448, 22.36], [4.543, 7.943, 19.959], [7.773, 5.695, 22.357], [9.524, 7.103, 21.875], [6.021, 8.361, 23.456], [2.522, 9.832, 22.069], [9.398, 3.092, 19.616], [4.188, 8.972, 16.592], [7.104, 1.827, 14.177], [5.729, 3.129, 12.199], [2.562, 6.589, 15.334], [7.622, 5.68, 14.952], [3.812, 5.496, 13.185], [5.894, 8.508, 13.628], [9.925, 0.693, 13.05], [1.488, 7.573, 11.581], [5.783, 9.926, 18.828], [1.748, 4.22, 12.709], [9.562, 8.608, 13.206], [0.626, 3.038, 14.701], [7.801, 8.332, 15.334], [6.852, 3.752, 15.932]]}, "structure_after_r2SCAN": {"cell_angstrom": [10.5, 10.5, 29.0], "elements": "Si O Si O O O O O O Si O O O O Si Si O Si O Si O O O O Si O Si Si O O Si O O Si Si Si O O O Si O Si O O O Si Si Si Si O O O O O O O O O O O Si Si O O Si O O Si O O O O Hf O O O O O O O O O O O Hf Hf Hf O Hf O O O O O Hf Hf O O Hf O Hf O O O Hf O O O O Hf Hf O O Hf O O O O Hf Hf O O Hf Hf O O Hf O O Hf O O O Hf Hf O O O Hf O Hf O Hf O Ba O Ba O O Ca Ba Ca O O Ba O Ba Ba O O", "tags": "1110101011001010111000011000011000001001101011011110011011100010000111001111212221121112122211122121222212112221222121112112111221111221122122221111111111111111", "positions_angstrom": [[3.164, 0.438, 13.14], [0.07, 0.97, 10.315], [2.821, 8.522, 11.507], [9.895, 1.526, 6.042], [5.642, 0.84, 10.758], [2.95, 8.216, 5.319], [5.63, 8.149, 9.925], [3.954, 6.67, 8.744], [7.684, 4.412, 12.983], [9.721, 1.502, 11.642], [7.539, 0.433, 5.273], [5.524, 9.154, 5.244], [2.312, 9.871, 12.268], [8.316, 4.594, 7.685], [7.132, 0.284, 11.132], [4.426, 3.384, 8.567], [2.338, 0.97, 14.423], [7.197, 4.76, 8.831], [1.538, 3.044, 10.303], [0.412, 2.685, 6.584], [1.203, 8.597, 7.231], [1.874, 0.763, 8.209], [1.94, 2.366, 6.168], [7.255, 6.319, 9.268], [6.587, 6.991, 10.608], [10.326, 4.081, 6.019], [7.068, 9.426, 5.714], [8.041, 10.284, 8.314], [0.317, 2.795, 8.213], [3.54, 1.672, 12.159], [0.768, 3.996, 11.433], [9.375, 7.399, 7.265], [2.1, 6.208, 6.814], [9.219, 7.242, 5.647], [4.06, 9.236, 5.974], [2.875, 1.327, 7.019], [10.053, 3.054, 11.952], [3.12, 4.274, 8.239], [8.546, 5.795, 5.322], [6.813, 4.309, 11.676], [7.157, 10.121, 12.567], [1.636, 7.568, 6.041], [7.456, 7.548, 11.81], [5.764, 4.244, 8.214], [7.451, 3.924, 10.217], [4.808, 2.106, 11.29], [8.265, 1.59, 6.15], [4.303, 8.217, 9.001], [0.63, 6.744, 10.396], [4.328, 3.038, 10.109], [7.696, 9.986, 9.841], [0.289, 7.352, 5.114], [3.415, 0.221, 5.975], [10.462, 5.425, 11.064], [3.134, 8.872, 9.937], [9.588, 9.929, 7.978], [5.849, 5.618, 11.295], [4.495, 10.392, 13.895], [8.135, 1.566, 11.251], [7.849, 1.303, 7.729], [10.303, 8.498, 8.028], [2.657, 5.803, 8.288], [1.544, 5.991, 9.356], [7.112, 9.356, 7.346], [8.732, 4.411, 6.141], [4.313, 8.902, 7.525], [8.168, 8.371, 5.113], [1.02, 1.832, 9.289], [4.036, 7.859, 12.267], [10.35, 7.922, 9.582], [4.19, 2.051, 7.665], [7.878, 3.098, 5.648], [3.683, 0.277, 15.885], [0.773, 0.636, 19.976], [0.863, 5.655, 19.914], [0.539, 8.404, 19.59], [0.942, 4.267, 23.662], [1.483, 3.091, 19.104], [4.443, 4.268, 23.662], [0.942, 9.517, 23.663], [9.694, 1.858, 21.653], [4.511, 1.093, 20.046], [1.247, 4.58, 16.79], [7.943, 9.516, 23.662], [0.791, 6.396, 15.872], [2.488, 4.628, 18.272], [6.058, 6.554, 19.469], [4.444, 9.516, 23.662], [2.668, 8.055, 19.555], [6.194, 9.834, 21.843], [6.191, 1.86, 21.653], [9.694, 9.833, 21.842], [2.923, 9.796, 18.867], [9.406, 10.378, 17.46], [4.326, 6.908, 16.28], [2.692, 8.366, 23.233], [4.44, 7.076, 23.6], [9.809, 6.666, 17.432], [9.694, 3.116, 23.235], [10.067, 5.614, 14.66], [4.444, 5.701, 22.132], [7.945, 4.267, 23.663], [7.946, 7.075, 23.603], [4.444, 1.826, 23.609], [9.769, 6.821, 19.437], [2.693, 4.585, 21.844], [6.002, 6.723, 17.582], [4.118, 4.769, 16.775], [9.694, 4.58, 21.84], [6.194, 3.116, 23.236], [9.694, 8.365, 23.234], [8.078, 0.511, 20.043], [0.943, 7.074, 23.606], [4.445, 0.454, 22.137], [2.687, 7.112, 21.649], [4.689, 5.152, 19.982], [0.944, 1.826, 23.608], [2.736, 6.748, 18.055], [5.526, 3.36, 16.97], [9.107, 8.517, 16.68], [2.695, 1.864, 21.654], [6.62, 3.124, 18.715], [9.661, 10.017, 19.378], [2.693, 3.118, 23.237], [0.201, 8.361, 15.588], [3.941, 3.04, 18.62], [2.561, 1.332, 19.102], [6.194, 4.584, 21.844], [6.194, 7.109, 21.651], [5.293, 3.048, 20.076], [8.41, 8.372, 18.914], [5.482, 6.6, 14.748], [7.984, 5.779, 19.992], [7.944, 0.451, 22.135], [0.943, 5.703, 22.133], [5.241, 1.493, 16.277], [2.501, 1.231, 17.131], [7.943, 1.825, 23.605], [0.945, 0.453, 22.136], [4.718, 7.987, 19.757], [7.946, 5.7, 22.133], [9.696, 7.109, 21.651], [6.193, 8.366, 23.232], [2.694, 9.837, 21.845], [9.538, 3.112, 19.393], [4.337, 8.981, 16.41], [7.274, 1.835, 14.094], [5.734, 3.101, 12.194], [2.652, 6.62, 15.164], [7.688, 5.717, 14.808], [3.82, 5.468, 13.074], [5.898, 8.506, 13.507], [9.877, 0.742, 13.036], [1.476, 7.532, 11.553], [5.96, 9.954, 18.583], [1.73, 4.211, 12.674], [9.587, 8.63, 13.058], [0.643, 2.977, 14.64], [7.882, 8.345, 15.21], [7.013, 3.77, 15.845]]}, "run_times": ["melt and quench of 2 cells with the learned potential PET-MAD, 64 runs (160 atoms): 2,040 to 4,809 s each on 4 vCPUs (AMD EPYC, Intel Xeon).", "r²SCAN relaxation, 128 runs (160 atoms): 93 to 1,182 s each on 16 vCPUs (AMD EPYC, Intel Xeon).", "HSE06 single point, 4 runs (160 atoms): 399 to 710 s each on 16 vCPUs (AMD EPYC, Intel Xeon)."]}